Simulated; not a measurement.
{"formula": "Ca5MgIn6", "space_group": "Immm", "property": "relaxed structure and formation energy", "method": {"name": "r²SCAN", "program": "dft", "known_error": "On alloys and other crystals with few anions or none in our tests, it missed measured formation enthalpies by 0.05 eV per atom and volumes by 1.5% on average. Its competing phases and elements may have used any of our builds. Put on one zero, their energies agreed within 0.13 meV per atom in nine of ten, but about one magnetic run in fifty ended in another state."}, "notes": ["A learned potential took the relaxation's first steps, and DFT finished it. No distortion of lower symmetry was looked for, except any that an order of spins or orbitals brings, so the crystal may be unstable against one.", "The hull is built from a list of measured and predicted phases of these elements, in the same method. Most of those were relaxed by a learned potential and then loosely by DFT, which in a few left the potential's cell as it was.", "The states at the Fermi level are averaged over about 0.1 eV.", "A label such as Ca1 counts that element's sites, in the structure's order.", "The formation energy is relative to fcc Ca, hcp Mg and tetragonal In.", "Our list of phases has no other structure of this formula, so none was compared."], "values": {"formation_energy_eV_per_atom": -0.515, "energy_above_hull_meV_per_atom": 31, "cohesive_energy_eV_per_atom": 2.73, "band_gap_eV": 0.0, "states_at_fermi_level_per_eV_per_atom": 0.33, "unenhanced_sommerfeld_coefficient_mJ_per_K2_per_mol_of_atoms": 0.77, "density_g_per_cm3": 4.63, "volume_Å3_per_atom": 27.28, "magnetic_order": "none", "dimensions_of_bonding": 3, "is_polar": false, "nearest_neighbours_Å": {"Mg–In": 3.05, "Ca–In": 3.21}, "neighbours": {"Ca1": "8 In (4 at 3.27 and 4 at 3.44 Å), 2 Mg at 3.75 Å and 4 Ca at 3.76 Å", "Ca2": "8 In (4 at 3.21, 2 at 3.31 and 2 at 3.34 Å) and 4 Ca (2 at 3.74 and 2 at 3.76 Å)", "Ca3": "8 In (2 at 3.35, 2 at 3.37 and 4 at 3.41 Å) and 6 Ca (2 at 3.74 and 4 at 3.76 Å)", "Mg": "8 In (4 at 3.05 and 4 at 3.16 Å) and 2 Ca at 3.75 Å", "In1": "2 Mg at 3.16 Å, 5 In (1 at 3.26 and 4 at 3.72 Å) and 6 Ca (2 at 3.31, 2 at 3.35 and 2 at 3.44 Å)", "In2": "1 Mg at 3.05 Å, 7 Ca at 3.21 to 3.41 Å and 3 In (1 at 3.37 and 2 at 3.72 Å)"}, "lowest_mixture_of_other_formulas": [{"formula": "CaIn", "space_group": "I4/mmm", "share_of_atoms": 0.5, "formation_energy_eV_per_atom": -0.586, "structure_is_from": "the Materials Project"}, {"formula": "CaIn2", "space_group": "P6_3/mmc", "share_of_atoms": 0.25, "formation_energy_eV_per_atom": -0.594, "structure_is_from": "the Materials Project"}, {"formula": "CaMgIn", "space_group": "P-62m", "share_of_atoms": 0.25, "formation_energy_eV_per_atom": -0.419, "structure_is_from": "OQMD"}], "energy_above_that_mixture_meV_per_atom": 31}, "structure": {"cell": {"a": 5.422, "b": 7.499, "c": 16.105}, "sites": [["Ca", "2a", 0, 0, 0], ["Ca", "4i", 0, 0, 0.321], ["Ca", "4j", 0.5, 0, 0.1614], ["Mg", "2d", 0.5, 0, 0.5], ["In", "4h", 0, 0.2173, 0.5], ["In", "8l", 0, 0.2751, 0.1577]], "relaxed_in": "r²SCAN", "before_relaxation": {"source": "a calculated one from the Alexandria database", "space_group": "Immm", "cell": {"a": 5.415, "b": 7.618, "c": 16.103}, "sites": [["Ca", "2a", 0, 0, 0], ["Ca", "4i", 0, 0, 0.3237], ["Ca", "4j", 0.5, 0, 0.1623], ["Mg", "2d", 0.5, 0, 0.5], ["In", "4h", 0, 0.2216, 0.5], ["In", "8l", 0, 0.2691, 0.1594]]}}, "notes_on_the_results": {"notes": ["The relaxed crystal is itself among the listed phases, one from Alexandria.", "No moments survive from a start with parallel spins."]}, "run_times": {"relaxation_and_ground_state": ["The learned potential PET-MAD, first guess at the structure, which DFT may not use (12 atoms): 14 s on 4 vCPUs (AMD EPYC).", "r²SCAN single point, 4 runs (12 atoms): from 11 s (120 k-points, light settings) to 23 s (243 k-points) on 4 vCPUs (AMD EPYC), summing to 71 s.", "r²SCAN relaxation (12 atoms, 135 k-points, 5 steps): 8 s on 16 vCPUs (AMD EPYC).", "r²SCAN single point with band energies (12 atoms, 144 k-points, bands at 110 k-points): 16 s on 16 vCPUs (AMD EPYC).", "Together these used 12 vCPU-minutes."]}}